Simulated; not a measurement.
{"formula": "SrAg2HfF8", "space_group": "Pmmm", "property": "Bader charges", "method": {"name": "r²SCAN, with Bader's analysis of the density", "program": "our DFT code", "known_error": "In our tests on over 100 crystals, our DFT code's and VASP's mean charges of an element differed by 0.01 e in the median, and by about 0.3 e at most, in perchlorates, where our DFT code's match a calculation with all the electrons."}, "notes": ["A Bader charge is not an oxidation state: in a salt it's usually smaller, and in an alloy it also counts how the atoms share the space.", "Our own script averages the atoms' charges, and gives any maximum of the density on a bond between two like atoms of a non-metal or metalloid to those atoms.", "The values leave out spin–orbit coupling.", "The remaining notes are on the crystal's structure and ground state.", "r²SCAN puts Cu's and Ag's filled d levels too high, so such a compound's gap is typically 1 to 2 eV too narrow, and can close."], "values": {"mean_charges_e": {"Ag": 0.82, "Sr": 1.72, "Hf": 2.94, "F": -0.79}, "mean_basin_volumes_Å3": {"Ag": 19.6, "Sr": 16.2, "Hf": 9.7, "F": 13.6}}, "structure": {"cell": {"a": 3.805, "b": 5.875, "c": 7.804}, "sites": [["Ag", "2q", 0, 0, 0.2442], ["Sr", "1f", 0.5, 0.5, 0], ["Hf", "1h", 0.5, 0.5, 0.5], ["F", "2m", 0, 0.251, 0], ["F", "2n", 0, 0.3059, 0.5], ["F", "4v", 0.5, 0.2862, 0.2919]], "relaxed_in": "r²SCAN", "starting_structure": "a calculated one from the Alexandria database"}, "ground_state": {"method": "r²SCAN", "program": "our DFT code", "energy_above_hull_meV_per_atom": 74, "magnetic_order": "none"}, "run_times": {"this_property": ["Our DFT code, r²SCAN single point with Bader charges (12 atoms, 240 k-points): 19 s on 4 vCPUs (AMD EPYC)."]}}